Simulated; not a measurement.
{"formula": "Er2O2Se", "space_group": "P-3m1", "property": "phonon spectrum", "method": {"name": "harmonic phonons by finite displacements in r²SCAN", "program": "Our DFT code for the forces and phonopy 4.13 for the interpolation, with our own scripts for the force constants and sums", "known_error": "In our tests of r²SCAN on insulators without moments, the highest optical frequency at Γ, without any longitudinal shift, was typically 1.3% from the measured one (91 crystals) and the entropy at 298 K 1.2% (62), with nine in ten within about 6 and 4%, but one soft polar mode was 30% too low."}, "notes": ["The force constants are from frozen waves at 8 distinct wavevectors, on a superlattice that is at least 13 Å across.", "The LO–TO splitting is from Born charges and ε∞ found by perturbation theory in our DFT code with r²SCAN.", "The optical frequencies at Γ are without the shift of the longitudinal modes.", "The sums over the modes are given whether or not the crystal survives to each temperature, and leave out anharmonicity and thermal expansion.", "The sums also lack the part of the 4f electrons that are held in the core.", "An instability between the calculated wavevectors could be missed, as could a weak one to a uniform strain.", "The Debye temperature is that of a Debye spectrum with the same mean frequency, and can lie far from the usual one, which rests on the sound waves.", "The dispersion's lines are in the reciprocal axes of the conventional cell, and run from Γ up to the wave that doubles the primitive cell. A point with * is interpolated, which is least sure for the lowest branches, and can make a real mode imaginary. At ζ = 0 the longitudinal modes have their shift for that direction.", "Our tests of these vibrations against measurement had no crystal with a partly filled 4f shell in the core.", "The remaining notes are on the crystal's structure and ground state.", "Er is calculated as trivalent, with its 4f electrons held in the core, so their moment and levels are left out. Its PAW file is pslibrary's, regenerated with an added f projector that was set by agreement with VASP.", "The gap in r²SCAN is usually too narrow, but the 4f levels that are left out, above all Pr's and Tb's, can really lie inside a wide gap, and make the real one narrower still."], "structure": {"cell": {"a": 3.779, "c": 6.724}, "sites": [["Er", "2d", "1/3", "2/3", 0.2918], ["O", "2d", "1/3", "2/3", 0.6253], ["Se", "1a", 0, 0, 0]], "relaxed_in": "r²SCAN", "starting_structure": "a measured one from the Crystallography Open Database"}, "values": {"has_imaginary_modes": false, "highest_frequency_cm-1": 569, "optical_frequencies_at_gamma_cm-1": [106, 106, 137, 137, 178, 193, 365, 365, 432, 441, 441, 484], "highest_longitudinal_frequency_at_gamma_cm-1": 568, "frequencies_at_zone_boundary_cm-1": {"A": [61, 61, 82, 82, 104, 137, 140, 140, 239, 373, 373, 435, 435, 483, 569], "L": [86, 95, 126, 126, 144, 159, 175, 182, 204, 323, 367, 379, 449, 512, 527], "M": [94, 114, 117, 118, 152, 164, 172, 184, 186, 323, 367, 378, 449, 498, 541]}, "dispersion_cm-1": {"(ζ, 0, 0)": {"ζ = 0": [0, 0, 0, 106, 106, 137, 157, 178, 193, 365, 432, 441, 441, 484, 501], "ζ = 1/8*": [34, 38, 62, 108, 118, 139, 159, 176, 189, 361, 404, 441, 459, 471, 515], "ζ = 1/4": [62, 72, 112, 115, 141, 145, 160, 172, 183, 344, 378, 430, 445, 489, 527], "ζ = 3/8*": [84, 98, 114, 131, 150, 160, 164, 176, 185, 328, 365, 399, 449, 498, 536], "ζ = 1/2": [94, 114, 117, 118, 152, 164, 172, 184, 186, 323, 367, 378, 449, 498, 541]}, "(ζ, ζ, 0)": {"ζ = 0": [0, 0, 0, 106, 106, 137, 157, 178, 193, 365, 432, 441, 441, 484, 501], "ζ = 1/6*": [75, 80, 117, 126, 140, 156, 156, 170, 182, 343, 373, 411, 453, 499, 523], "ζ = 1/4": [99, 108, 116, 151, 152, 165, 166, 174, 179, 320, 360, 379, 462, 516, 518], "ζ = 1/3*": [109, 109, 119, 163, 163, 164, 166, 177, 177, 310, 362, 362, 470, 517, 517], "ζ = 1/2": [94, 114, 117, 118, 152, 164, 172, 184, 186, 323, 367, 378, 449, 498, 541]}, "(0, 0, ζ)": {"ζ = 0": [0, 0, 0, 106, 106, 137, 137, 193, 224, 365, 365, 441, 441, 484, 568], "ζ = 1/8*": [19, 19, 31, 104, 104, 137, 137, 186, 228, 366, 366, 440, 440, 484, 568], "ζ = 1/4*": [37, 37, 61, 97, 97, 139, 139, 170, 234, 369, 369, 438, 438, 483, 568], "ζ = 3/8*": [52, 52, 88, 88, 88, 140, 140, 151, 238, 371, 371, 436, 436, 483, 569], "ζ = 1/2": [61, 61, 82, 82, 104, 137, 140, 140, 239, 373, 373, 435, 435, 483, 569]}}, "density_of_states": {"bin_width_cm-1": 40, "percent_of_modes": [0, 4, 17, 17, 21, 1, 0, 1, 5, 12, 2, 7, 8, 5, 0]}, "mean_frequency_cm-1": 254, "mean_frequency_by_element_cm-1": {"Er": 136, "O": 421, "Se": 158}, "debye_temperature_of_the_mean_frequency_K": 488, "widest_gap_cm-1": 71, "branch_groups": [{"branches": 9, "range_cm-1": [0, 239], "kinetic_energy_percent": {"Er": 65, "Se": 33}}, {"branches": 6, "range_cm-1": [310, 569], "kinetic_energy_percent": {"O": 97}}], "zero_point_energy_meV_per_atom": 47.3, "vibrational_free_energy_meV_per_atom": {"50 K": 47, "100 K": 44, "200 K": 30, "298 K": 7, "600 K": -104, "1000 K": -308}, "vibrational_entropy_J_per_K_mol_atoms": {"50 K": 2.2, "100 K": 8.0, "200 K": 18.6, "298 K": 26.6, "600 K": 42.6, "1000 K": 55.0}, "isochoric_heat_capacity_J_per_K_mol_atoms": {"50 K": 5.2, "100 K": 11.8, "200 K": 18.5, "298 K": 21.4, "600 K": 23.9, "1000 K": 24.6}, "isochoric_specific_heat_at_298_K_J_per_g_K": 0.241, "mean_on_site_force_constant_N_per_m": {"Er": 219, "O": 175, "Se": 123}, "rms_displacement_along_one_axis_at_298_K_Å": {"Er": 0.063, "O": 0.073, "Se": 0.07}, "rms_displacement_along_one_axis_at_0_K_Å": {"Er": 0.029, "O": 0.053, "Se": 0.038}, "rms_displacement_by_axis_at_298_K_Å": {"Er": {"c": 0.063, "perpendicular to c": 0.063}, "O": {"c": 0.07, "perpendicular to c": 0.074}, "Se": {"c": 0.066, "perpendicular to c": 0.072}}}, "ground_state": {"method": "r²SCAN", "program": "our DFT code", "energy_above_hull_meV_per_atom": 0, "magnetic_order_without_4f_moments": "none"}, "notes_on_the_results": {"notes": ["The zone's boundary is listed only where a wave doubles the cell. The softest mode there has 93% of its kinetic energy on Er, and moves the atoms mostly perpendicular to c. Er moves furthest.", "The remaining notes are on the crystal's structure and ground state.", "An estimate puts this formula's other structure higher. It rests on a stored DFT result in VASP's r²SCAN, shifted by a fit to the scale of our DFT code's r²SCAN. Only the shift depends on a structure that a learned potential relaxed."]}, "run_times": {"this_property": ["Our DFT code, r²SCAN single point, 22 runs: from 9 s (5 atoms, 192 k-points) to 28 s (10 atoms, 96 k-points) on 4 vCPUs (AMD EPYC), summing to 8.2 min.", "Our DFT code, r²SCAN single point, 19 runs (20 atoms, 48 k-points): 20 to 33 s each on 16 vCPUs (AMD EPYC), summing to 7.4 min.", "Our DFT code, r²SCAN DFPT permittivity and Born charges with their ground state (5 atoms, 196 k-points, 256-point k-mesh for the field's response in a reduced basis, 864-point k-mesh for the sum of the electric susceptibility): 84 s on 4 vCPUs (AMD EPYC).", "phonopy, phonon spectrum and thermal properties from given force constants (5 atoms): 2 s on 4 vCPUs (AMD EPYC).", "phonopy, phonon density of states from given force constants (5 atoms): 2 s on 4 vCPUs (AMD EPYC).", "phonopy, phonon dispersion from given force constants (5 atoms): 1 s on 4 vCPUs (AMD EPYC).", "Together these used 2.6 vCPU-hours."]}}